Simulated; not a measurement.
{"formula": "Mg2Rh5GeB2", "space_group": "P4/mbm", "property": "Seebeck coefficient against doping and temperature", "of": {"carriers": "holes"}, "method": {"name": "Boltzmann equation at a constant relaxation time, on HSE06's bands with spin–orbit coupling, as our own script fitted them to its levels and r²SCAN's", "program": "The DFT code and BoltzTraP2 26.3.1", "known_error": "In our tests on five undoped semimetals at 300 K, it had the wrong sign in two, and missed the measured coefficients by 8 to 79 μV/K, while it gave another, Fe₂VAl, a false gap of about 1 eV. In later tests with the DFT code on ScAs and WSi₂, whose bands overlap by over 1 eV, it had the right signs, and missed their small coefficients by up to 7 μV/K. Our only test on a doped crystal whose bands overlap by over 0.1 eV in r²SCAN was Cu₃SbSe₄, which is really a semiconductor, and there it missed measured coefficients by up to 370 μV/K."}, "notes": ["Each mass is that of one parabolic band with as many holes and the same conductivity or Seebeck coefficient. Those are of the holes alone, and count the undoped crystal's own among them.", "The values without an axis are for grains of all orientations side by side.", "While one sign of carrier conducts, the coefficient depends on how the relaxation time changes with energy, and not on its length. The second set of values has scattering in proportion to the density of states, which in doped crystals missed measurements by more, nearly always falling short, and sometimes had the wrong sign. Among undoped semimetals it had the measured sign in CoSi, NbP, NbAs, TaAs and ScAs, but on r²SCAN's bands not in Fe₂VAl.", "Doping only moves the Fermi level in the static crystal's bands, which is crude at 10²¹ per cm³. Phonon drag and polarons are left out, and whether the crystal can be so doped or so heated isn't calculated."], "caution": "Some of these results are doubtful; see the notes after them.", "structure": {"cell": {"a": 9.331, "c": 2.909}, "sites": [["Mg", "4g", 0.1746, 0.6746, 0], ["Rh", "2c", 0, 0.5, 0.5], ["Rh", "8j", 0.0726, 0.2131, 0.5], ["Ge", "2a", 0, 0, 0], ["B", "4g", 0.375, 0.875, 0]], "relaxed_in": "r²SCAN", "starting_structure": "a measured one from the Crystallography Open Database"}, "values": {"seebeck_coefficient_microvolt_per_K": null}, "ground_state": {"method": "r²SCAN", "program": "dft", "energy_above_hull_meV_per_atom": 0, "magnetic_order": "none"}, "notes_on_the_results": {"notes": ["The fit to HSE06's levels misses by more than our check allows. So the figures are only a guide, and aren't counted as this crystal's values.", "The bands are r²SCAN's, corrected by a fit to HSE06's own levels at 63 k-points. Near the edges the fit misses a point that is left out of it by about 50 meV, on average.", "The bands have an overlap of 2.47 eV, against an overlap of 1.75 eV in r²SCAN with spin–orbit coupling. A narrow gap or an overlap can change much with the method, and these results with it.", "Within 0.3 eV of their top, the valence bands have maxima at a point near k = (0, 0, 0.47) (2 valleys), at a point near k = (0.5, 0.5, 0.4) (2 valleys, 0.10 eV lower), at a point near k = (0.5, 0, 0.4) (4 valleys, 0.23 eV lower) and at a point near k = (0.5, 0.25, 0.5) (4 valleys, 0.30 eV lower). Here k is in the reciprocal axes of the conventional cell. Near the conduction band's bottom the fit misses one of HSE06's own levels by 58 meV. Valleys with a barrier of under 15 meV between them count as one.", "BoltzTraP2 interpolated the bands from 652 k-points that symmetry leaves distinct, and misses further points in and around the overlap by about 7 meV.", "If the real crystal has a gap, even HSE06 may leave it too narrow or closed, since the structure was relaxed without one, which can move the bonds that set it.", "The undoped crystal's own electrons and holes change the coefficient by 10 μV/K or more up to 10²¹ per cm³ at 300 K, up to 10²¹ at 600 K and up to 10²¹ at 900 K, and the second set's often at heavier doping and lower temperature too. Those values hang on the overlap, and on giving electrons and holes the same relaxation time.", "The undoped values hang on the overlap, and the coefficient above all on the assumption that electrons and holes have the same relaxation time.", "The highest power factor is sought among the dopings of 10¹⁷ to 10²¹ per cm³ that give the coefficient the carriers' own sign, and leave the Fermi level within 0.5 eV of the overlap. At 300, 600 and 900 K it is still rising at one of those limits. At 300, 600 and 900 K its coefficient is under 100 μV/K in size, so the carriers' own conduction of heat would leave a poor thermoelectric."]}, "run_times": {"this_property": ["r²SCAN+SOC single point with band energies, 18 runs (20 atoms, 224 k-points): from 24 s (bands at 9 k-points) to 66 s (bands at 52 k-points) on 16 vCPUs (AMD EPYC), summing to 14 min.", "Gaussian-process model of a hybrid's correction to the bands, 5 runs: 2 to 3 s each on 4 vCPUs (AMD EPYC), summing to 11 s.", "HSE06+SOC single point with band energies, 9 runs (20 atoms, 20 k-points, bands at 6 k-points, light settings): 75 to 86 s each on 32 vCPUs (AMD EPYC), summing to 12 min.", "BoltzTraP2, band interpolation and Boltzmann transport (20 atoms, 35 bands, 652 irreducible k-points): 22 s on 4 vCPUs (AMD EPYC).", "BoltzTraP2, band interpolation and search for valleys (20 atoms, 35 bands, 652 irreducible k-points): 13 s on 4 vCPUs (AMD EPYC).", "Together these used 10 vCPU-hours."]}}